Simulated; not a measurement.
{"property": "binding of a point defect to a dislocation", "host": "AlAs", "host_structure": "zinc-blende", "dislocation": "90° Shockley partial", "burgers_vector": "1/6⟨112⟩, 2.32 Å long", "line": "⟨110⟩", "glide_plane": "{111}", "core": "Al core", "form": "glide set, with the double-period reconstruction", "defect": "As in place of Al", "series": ["Substitutes for Al, and its vacancy, at the 90° Shockley partial (Al core; double period) in AlAs, by defect", "As in place of Al at the dislocations of AlAs, by dislocation"], "definition": "The defect's energy in the perfect crystal less that at its best place found at the core, each over the same cell without it, so that a positive value means attraction. The defect is defined by the atoms added and removed, and may take any shape. The main value has the Fermi level at the middle of each method's own gap, and on each side the charge that HSE06 makes stable there, among those found. The cores' own bands keep their filling.", "cell": "A periodic cell of 576 atoms, 16.1 Å long along the line, has two straight dislocations of opposite sign, joined by a ribbon of intrinsic stacking fault. Each lies 20 Å from the nearest other, and the cell was strained to cancel its mean stress, except along the line. The two cores are chemically unlike, and can carry opposite charges, which shifts each one's electrostatic potential. One dislocation takes the defect.", "method": "Plane-wave PAW DFT in our DFT code, at 0 K, with no vibrations or spin–orbit coupling. Every run has a cutoff of 330 eV (the middle of its fade, and below the program's default for many elements), with our DFT code's larger frozen core for As, and Gaussian smearing of 0.01 eV. r²SCAN relaxed the structures, at its own lattice. The values in HSE06 and a dielectric-dependent r²SCAN hybrid (12.1% exact exchange, which is 1/ε∞ in r²SCAN) are single points on those. Each supercell's energy follows our DFT code's search for lower electronic states, magnetic ones included. The reference is a perfect supercell of 576 atoms with the same length along the line. Forces are under 0.02 eV/Å, at the k-point (¼, ¼, ¼). Charged cells have Kumagai and Oba's correction, with r²SCAN's static permittivity (a mean of 10.3), and the two cells are aligned by the potential at the atoms farthest from the cores. A charge counts only where our own test finds its carriers bound to the defect, and not spread through the cell or along a core. A carrier that only a hybrid's own relaxation would trap is missed.", "search": "At the core the learned potential PET-MAD made 64 relaxations, from unlike sites and from random leaps. At each charge of the main search another learned potential relaxed 44 starts. DFT relaxed 25 structures: the lowest of those and some sites picked for their strain or bonding, and at other charges its own lowest and some with a bond opened. The perfect crystal was searched likewise, with 17 in DFT.", "known_errors": "This kind of calculation missed its small check against measurements. In Si, r²SCAN binds neutral O 44% and neutral B 90% more strongly than measured, and neutral Au 53% more weakly, though measurements average over sites. A weaker check of sites, mostly against images of nitride alloys, passed with 9 of 10: in eight cases in GaN, AlN and diamond (four from one experiment) r²SCAN puts the solute on the observed side of the core, as its size alone would, and in GaN it picks the dislocation that gathers more Al, but not the one that gathers more Mg. Binding energies in other hosts, and the charge levels, are unchecked. In 15 repeats, a cell with 1.8 times the atoms changed r²SCAN's binding by 0.025 eV (3%) on average, and by up to 0.08 eV (20%) for a charged dopant in GaAs. In 5, a longer line changed it by 0.016 eV (1%) on average. In 29 random cases, two searches from different seeds, one twice as wide and neither with exchanges of atoms, gave main values within 0.05 eV in 25. For a vacancy and an interstitial in SiC they differed by 0.6 and 0.7 eV (19 and 66%). In 6 cases the energy at some charge differed by over 0.1 eV, so the other charges and the levels are less sure. On 67 bindings in 14 semiconductors, r²SCAN in VASP differed by 0.024 eV (2%) on average, and at most by 0.18 eV (43%), for Cu in InP. That leaves out five in which VASP ended in another spin state, and those in which it gave no value. In 58 tests of r²SCAN, PBEsol and RPBE on small cells, these settings gave forces within 0.5% of those at 600 eV with the default cores.", "doubts": ["A charged defect's binding here includes the electrostatic potential of a charged line, which depends on the distance to the other core, and in a real crystal on its screening."], "charge": {"at_the_core": 2, "in_the_perfect_crystal": 1}, "binding_energy_eV": {"r²SCAN": 2.01, "HSE06": 2.1, "dielectric-dependent r²SCAN hybrid": 2.13}, "agreement": "All find attraction. They span 0.12 eV, or 6% of their mean size.", "by_charge": {"+3": {"r²SCAN at the core": "3 As + 1 Al at 2.46–2.66 Å, 1.0 μB, but not stable while the clean core is neutral, so the core itself may hold these carriers", "r²SCAN in the perfect crystal": "not calculated"}, "+2": {"r²SCAN at the core": "3 As + 1 Al at 2.46–2.67 Å, 0.0 μB", "r²SCAN in the perfect crystal": "4 As at 2.49 Å, 0.0 μB", "binding_eV": {"r²SCAN": 2.53, "HSE06": 2.45}}, "+1": {"r²SCAN at the core": "3 As + 1 Al at 2.44–2.84 Å, 1.0 μB", "r²SCAN in the perfect crystal": "4 As at 2.55–2.56 Å, 1.0 μB", "binding_eV": {"r²SCAN": 1.96, "HSE06": 1.93}}, "0": {"r²SCAN at the core": "3 As + 1 Al at 2.44–3.02 Å, 0.0 μB", "r²SCAN in the perfect crystal": "4 As at 2.61 Å, 0.0 μB", "binding_eV": {"r²SCAN": 1.54, "HSE06": 1.54}}, "−1": {"r²SCAN at the core": "not calculated", "r²SCAN in the perfect crystal": "3 As at 2.53–2.54 Å, 1.0 μB, and metastable, as freeing carriers to a band gains 0.19 eV"}, "−2": {"r²SCAN at the core": "changes the other dislocation's bonds, probably by passing carriers to it", "r²SCAN in the perfect crystal": "4 As at 2.57–3.19 Å, 0.0 μB, and metastable, as freeing carriers to a band gains 0.37 eV"}}, "charge_levels": {"about": "Transitions between the charges that count, in eV above the perfect crystal's valence edge, so with no shallow, hydrogen-like ones. HSE06 has only the charges that r²SCAN makes stable in or near its gap, at the core or in the crystal. The core's are given only within the window in which the clean core stays neutral, as judged by the clean array's bands and by opening a bond to trap two carriers. Here it's narrowed by a deeper trap, which separate runs found by relaxing a guest's charged form without the guest.", "r²SCAN": {"crystal's_gap": 1.81, "in_the_perfect_crystal": {"+2/+1": 0.39, "+1/0": 0.87}, "window": [0.81, 1.29], "at_the_core": {"+2/+1": 0.96}, "binding_eV_with_the_Fermi_level_at_the_window's_ends": [2.11, 1.54]}, "HSE06": {"crystal's_gap": 2.09, "in_the_perfect_crystal": {"+2/+1": 0.69, "+1/0": 1.13}, "window": [0.97, 1.68], "at_the_core": {"+2/+1": 1.21, "+1/0": 1.52}, "binding_eV_with_the_Fermi_level_at_the_window's_ends": [2.17, 1.54]}}, "by_place": {"about": "r²SCAN's binding at each unlike place that it relaxed, with the charge 0 there and in the perfect crystal. It leaves out 5 where the defect didn't hold that charge or the other dislocation changed, which may be lower.", "columns": ["x from the core's middle (Å)", "y", "the clean site's volume (% over the crystal's)", "nearest atoms", "binding (eV)"], "rows": [[-2.8, 0.6, 5.0, "3 As + 1 Al at 2.44–3.02 Å", 1.54], [2.6, 0.6, 6.2, "3 As + 1 Al at 2.44–3.02 Å", 1.52], [-0.3, -2.7, 6.4, "4 As at 2.56–2.81 Å", 0.43], [9.2, -9.4, 0.0, "4 As at 2.58–2.63 Å", 0.01, "between the dislocations"]]}, "structures_in_r²SCAN": {"about": "Of the main states. Atoms are given in Å from the guest, with z along the line, and at the core y normal to {111}. The crystal's nearest neighbours are 2.46 Å apart. A Löwdin charge depends on its basis, and suits only a comparison of the two places.", "clean_core": {"period_ang": 8.03, "in_8.03_ang_of_line": {"rings_of_3_4_5_or_7_atoms": {"5": 4, "7": 8}, "atoms_without_their_four_usual_neighbours": {"Al bonded to 1 Al and 3 As": 4}}, "shortest_and_longest_bonds_ang": {"Al–As": [2.4, 2.6], "Al–Al": [2.57, 2.58]}, "least_and_greatest_bond_angle_deg": [92, 136]}, "at_the_core": {"ang_from_the_core's_middle": 1.1, "side": "the extra half-plane's (compressed)", "clean_site's_Voronoi_volume_percent_over_the_crystal's": 1.8, "clean_site's_neighbours": {"Al": 1, "As": 3}, "electron's_potential_energy_at_the_clean_site_over_the_far_atoms'_eV": 1.01, "nearest_atoms": "3 As + 1 Al at 2.46–2.67 Å", "ang_off_its_site": 0.09, "host_atoms_that_moved_over_0.3_bonds": 0, "Lowdin_charge_e": 0.18, "moment_added_to_the_cell_muB": 0.0, "charge_correction_eV": 0.27, "atoms": ["As 0.00 0.00 0.00", "As 1.43 -1.02 -1.73", "As 0.64 2.33 0.48", "As -0.15 -1.06 2.29", "Al -2.40 0.00 -1.16", "Al -0.45 3.18 -1.55", "Al -2.45 -0.20 2.66", "As -3.54 -1.08 0.67", "Al 0.83 -3.45 -1.48", "As -2.73 2.38 -1.42", "Al 3.79 -0.23 -1.36", "Al -0.47 3.11 2.57", "Al 1.36 -0.02 3.97", "As 0.66 2.31 -3.53", "Al 1.30 0.00 -4.10", "Al 3.02 3.05 0.56", "Al 0.55 -3.50 2.49", "As -2.72 2.25 2.59"]}, "in_the_perfect_crystal": {"nearest_atoms": "4 As at 2.55–2.56 Å", "ang_off_its_site": 0.0, "host_atoms_that_moved_over_0.3_bonds": 0, "Lowdin_charge_e": 0.25, "moment_added_to_the_cell_muB": 1.0, "guest's_Hirshfeld_moment_muB": 0.07, "charge_correction_eV": 0.07, "atoms": ["As 0.00 0.00 0.00", "As 0.00 2.55 0.00", "As -2.41 -0.85 0.00", "As 1.21 -0.85 2.09", "As 1.21 -0.85 -2.09", "Al -0.03 0.02 4.05", "Al -0.03 0.02 -4.05", "Al 1.16 -3.33 2.00", "Al -1.18 3.29 2.05", "Al -1.18 3.29 -2.05", "Al -2.32 -3.33 0.00", "Al 1.16 -3.33 -2.00", "Al 2.37 3.29 0.00", "Al -3.50 0.02 -2.05", "Al -3.50 0.02 2.05", "Al 3.53 0.02 2.00", "Al 3.53 0.02 -2.01"]}}, "run_times": ["r²SCAN relaxation of the host alone in the dipole's cell, with a search for lower electronic states, in our DFT code (576 atoms): 30 s on one H100.", "a search of a defect's sites and shapes, with the learned potential PET-MAD, 2 runs (576 atoms): 250 to 283 s each on 16 vCPUs (AMD EPYC).", "r²SCAN relaxation of the defect in the dipole's cell, with a search for lower electronic states, in our DFT code, 25 runs (576 atoms): 28 to 95 s each on one H100.", "relaxations with a learned potential, and not DFT, 10 runs (576 atoms): 2 to 19 s each on one shared H100.", "HSE06 single point of the defect in the dipole's cell, with a search for lower electronic states, in our DFT code, 4 runs (576 atoms): 49 to 56 s each on one H100.", "HSE06 single point of the host alone in the dipole's cell, with a search for lower electronic states, in our DFT code (576 atoms): 49 s on one H100.", "r²SCAN relaxation of carriers that the clean core traps, in the dipole's cell, with a search for lower electronic states, in our DFT code, 2 runs (576 atoms): 29 to 52 s each on one H100.", "HSE06 single point of carriers that the clean core traps, in the dipole's cell, with a search for lower electronic states, in our DFT code (576 atoms): 49 s on one H100.", "dielectric-dependent r²SCAN hybrid single point of the defect in the dipole's cell, with a search for lower electronic states, in our DFT code (576 atoms): 68 s on one H100.", "dielectric-dependent r²SCAN hybrid single point of the host alone in the dipole's cell, with a search for lower electronic states, in our DFT code (576 atoms): 77 s on one H100.", "r²SCAN relaxation of the host alone in the perfect supercell, with a search for lower electronic states, in our DFT code (576 atoms): 24 s on one H100.", "r²SCAN relaxation of the defect in the perfect supercell, with a search for lower electronic states, in our DFT code, 17 runs (576 atoms): 26 to 76 s each on one H100.", "HSE06 single point of the defect in the perfect supercell, with a search for lower electronic states, in our DFT code, 4 runs (576 atoms): 47 to 53 s each on one H100.", "HSE06 single point of the host alone in the perfect supercell, with a search for lower electronic states, in our DFT code (576 atoms): 50 s on one H100.", "dielectric-dependent r²SCAN hybrid single point of the defect in the perfect supercell, with a search for lower electronic states, in our DFT code (576 atoms): 73 s on one H100.", "dielectric-dependent r²SCAN hybrid single point of the host alone in the perfect supercell, with a search for lower electronic states, in our DFT code (576 atoms): 72 s on one H100."]}